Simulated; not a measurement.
{"step": "Ru(EtCp)2* → Ru(cyclo[C(CHCH3)CHCHCHCH])(EtCp)* + H*", "abbreviations": {"EtCp": "ethylcyclopentadienyl, C7H9"}, "face": "RuAl(100)", "about": "Part of a network of reactions for the thermal atomic layer deposition of RuAl on itself. The slab was cut from the crystal at rev-vdW-DF2's lattice (a = 2.993 Å), and is 8.8 Å thick, with its lowest 57% of atoms held and Al outermost. In rev-vdW-DF2 it had the lowest surface energy of 8 endings of 5 low-index faces that aren't polar, each in its smallest cell, at chemical potentials midway between those of the film's equilibria with its two neighbouring solids. In rev-vdW-DF2's tests of this slab with Cl, CO and an adatom, a finer k-mesh than the energies' moved an energy of adsorption by up to 0.02 eV (0.9%), a wider cell (where the site was the same) by 0.02 eV (0.9%), and more held layers by 0.02 eV (1.2%), where the percentages are of those energies' mean size.", "method": "Plane-wave PAW DFT in our DFT code. rev-vdW-DF2 made the structures and vibrations, from starts that learned potentials proposed, and r²SCAN+rVV10, optB88-vdW and RPBE are single points on those structures. optB88-vdW is close kin to rev-vdW-DF2, so their agreement shows little, and RPBE has no dispersion, so it binds large fragments too weakly. A star marks what is adsorbed. Each fragment is alone in its cell on a clean face, where a film that grows is crowded and rough. Energies are electronic, with no zero-point energy unless they say so. The slab is Al72Ru54, with its lowest 72 atoms held, in a cell of 1.61 nm² by 30 Å, with a dipole correction. Its k-mesh is 2×2 shifted for structures and 3×3 for energies, which are extrapolated from a Gaussian smearing of 0.2 eV. Each energy had a search for lower electronic states. rev-vdW-DF2's also tested for a magnet, and the other methods have spin only where it found one. Wavenumbers are with the slab held still, so by the reduced mass the stretch of a bond to one of its atoms is too low, by up to about half where that atom is much the lighter. Reactants and products are each at their lowest found, and apart, from runs that aren't among those timed here. For a metal complex that any cycle doses, a whole silane, H2, O2, O3 and N2O, that is only among the forms in which it lands from the gas. Free molecules and solids were relaxed in rev-vdW-DF2 too, in cells and meshes of their own, and each method has one cutoff for them and the slab. Atoms count as bonded within 1.22 times the sum of their covalent radii plus 0.1 Å, and hollows of different stacking aren't told apart.", "search": "The learned potential PET-MAD began 18 scans and 40 guesses with the bonds half made, and refined the lowest, which it also tried at 24 other places. Another learned potential climbed from 32 copies of the lowest tops. DFT tried 4 of the lowest paths, and a lower one may exist. Moves between sites and conformers are taken to be faster than the step. One calculator jumped between all these structures, which is the likely cause of any warning on its trajectory's energy.", "known_errors": ["Against 15 barriers of small molecules on Ru, Rh, Ir and NiAl, derived from measurements (three are those of functionals that match molecular beams, one of them RPBE), the mean absolute error was 0.41 eV (46% of the mean size) in rev-vdW-DF2, 0.50 (55%) in r²SCAN+rVV10, 0.35 (39%) in optB88-vdW and 0.16 (18%) in RPBE. On average rev-vdW-DF2 put the 7 from the gas 0.56 eV (77%) too low, the 5 splittings on the surface 0.29 eV (31%) too low and the 3 recombinations 0.28 eV (22%) too high. In rev-vdW-DF2, 29 differences between them of over 0.2 eV (0.87 on average) were 58% off, and 86% had the right sign. So rev-vdW-DF2 missed our pass mark (0.2 eV and 25%, with differences under 50% off and 85% right in sign). RPBE met it. Trends between faces are barely tested. No measured case had a halogen, a precursor or a large ligand, or was on Mo or a silicide.", "In all 26 whole reactions that were checked against tabulated enthalpies (of metal halides, carbonyls and RuO₄), all four methods put the way from the gaseous precursor to the film too far uphill, by a mean 1.6 to 1.9 eV a molecule (47% to 57% of the mean size). Their spread doesn't show this error, and how it's shared among the steps is unknown.", "A random 162 steps were searched again on PET-MAD alone, about three times as hard and from another seed. In rev-vdW-DF2 its top was over 0.1 eV lower (about 14% of a typical barrier) in 24, and that much higher in 11. Only 10 of the lower ones were converged saddles that lead to the products, and those were at most 0.5 eV lower.", "As a test of the program alone, VASP made r²SCAN+rVV10 single points on the same structures for 1099 steps of smaller fragments without spin. Its barriers differed from our DFT code's by a mean 0.004 eV (0.6% of their mean size), and by at most 0.03."], "outcome": "The top is a saddle that was converged on DFT's forces, with a negative curvature along its mode. DFT relaxations from its two sides gave the structures before and after it. Those could stop at 0.05 eV/Å, so either may be a shelf and no true minimum.", "top_above_the_reactants_eV": {"rev-vdW-DF2": 1.18, "r²SCAN+rVV10": 1.23, "optB88-vdW": 1.27, "RPBE": 1.53, "range": "0.35 eV, 27% of their mean size (0.09 eV without RPBE)"}, "top_above_the_free_molecule_eV": {"rev-vdW-DF2": 0.44, "r²SCAN+rVV10": 0.44, "optB88-vdW": 0.39, "RPBE": 1.82, "range": "1.43 eV, 185% of their mean size (0.05 eV without RPBE)", "signs": "agree"}, "reaction_energy_eV": {"rev-vdW-DF2": -0.96, "r²SCAN+rVV10": -0.6, "optB88-vdW": -1.05, "RPBE": -0.08, "range": "0.97 eV, 144% of their mean size (0.45 eV without RPBE)", "signs": "agree"}, "rates": {"about": "By transition-state theory, at kT/h over the highest in free energy of the top and the two sides, with no tunnelling, diffusion or count of equivalent paths. Where two fragments meet, a constant is per site, and is to be multiplied by both coverages. The adsorbate's atoms vibrate harmonically on a rigid slab, with imaginary modes and those under 50 cm⁻¹ raised to that, which understates the entropy of what is loosely bound.", "°C": [200, 300, 400], "forward": {"rev-vdW-DF2_zero_point_change_to_the_top_eV": -0.18, "rev-vdW-DF2_prefactor_over_the_top_at_300_°C_per_s": "1.9e+12", "log10_rate_constant_per_s": {"rev-vdW-DF2": [1.5, 3.5, 4.8], "r²SCAN+rVV10": [1.1, 3.1, 4.5], "optB88-vdW": [0.6, 2.7, 4.2], "RPBE": [-2.2, 0.4, 2.2], "range": [3.7, 3.1, 2.6], "range_without_RPBE": [0.9, 0.8, 0.6]}}, "backward": {"rev-vdW-DF2_zero_point_change_to_the_top_eV": 0.05, "rev-vdW-DF2_prefactor_over_the_top_at_300_°C_per_s": "9.0e+12", "log10_rate_constant_per_s": {"rev-vdW-DF2": [-10.4, -6.4, -3.5], "r²SCAN+rVV10": [-7.1, -3.6, -1.2], "optB88-vdW": [-12.3, -7.9, -4.8], "RPBE": [-4.7, -1.7, 0.5], "range": [7.6, 6.2, 5.3], "range_without_RPBE": [5.2, 4.3, 3.6]}}, "from_the_gas": {"about": "Of an ideal gas that is trapped at every collision, and then either leaves or takes this step, on 15 sites a nm².", "collisions_per_site_and_s_at_10_Pa": [4800.0, 4300.0, 4000.0], "log10_chance_per_collision": {"rev-vdW-DF2": [-8.6, -7.9, -7.3], "r²SCAN+rVV10": [-8.6, -7.9, -7.3], "optB88-vdW": [-8.1, -7.5, -7.0], "RPBE": [-23.3, -20.0, -17.7], "range": [15.2, 12.5, 10.7], "range_without_RPBE": [0.5, 0.4, 0.3]}}}, "in_rev-vdW-DF2": {"apart": {"Ru(EtCp)2*": "no bond to the slab", "Ru(cyclo[C(CHCH3)CHCHCHCH])(EtCp)*": "Ru to 4 Al and 1 Ru; C to 1 Al (×3)", "H*": "H to 1 Al"}, "along_the_path": {"before": {"eV_against_the_top_on_the_structures_mesh": -1.11, "parting_C22–H24_Å": 1.12, "bonded": "no bond to the slab"}, "top": {"eV_against_the_top_on_the_structures_mesh": 0.0, "parting_C22–H24_Å": 1.54, "bonded": "C to 1 Al; H to 1 Al"}, "after": {"eV_against_the_top_on_the_structures_mesh": -1.32, "parting_C22–H24_Å": 2.73, "bonded": "C to 1 Al; H to 1 Ru"}}, "at_the_top": {"bonds_to_the_slab_Å": {"C22–Al(s)": [2.38], "H24–Al(s)": [1.77]}, "own_bonds_Å": {"C2–C6": 1.53, "Ru1–C9": 2.21, "C6–C9": 1.5, "Ru1–C10": 2.18, "C9–C10": 1.44, "Ru1–C12": 2.18, "C10–C12": 1.44, "Ru1–C14": 2.19, "C12–C14": 1.43, "Ru1–C16": 2.19, "C9–C16": 1.44, "C14–C16": 1.43, "C18–C22": 1.52, "Ru1–C25": 2.21, "C22–C25": 1.47, "Ru1–C26": 2.22, "C25–C26": 1.46, "Ru1–C28": 2.17, "C26–C28": 1.44, "Ru1–C30": 2.19, "C28–C30": 1.43, "Ru1–C32": 2.18, "C25–C32": 1.44, "C30–C32": 1.44}, "bader_charge_e": -0.7, "bader_charges_e": {"Ru1": 0.61, "C2": 0.04, "C6": 0.08, "C9": -0.08, "C10": -0.12, "C12": -0.1, "C14": -0.1, "C16": -0.11, "C18": 0.02, "C22": -0.25, "C25": -0.1, "C26": -0.26, "C28": -0.12, "C30": -0.15, "C32": -0.13}, "work_function_eV": {"clean": 3.39, "with_it": 3.0}, "largest_move_of_a_slab_atom_Å": 0.16, "wavenumbers_cm-1": "1290i 22 30 36 50 59 72 77 84 131 160 174 183 192 212 220 273 318 348 381 383 387 405 431 446 465 542 567 590 606 626 634 765 775 787 798 801 808 817 820 837 843 851 866 876 881 890 965 967 997 1006 1022 1024 1031 1032 1041 1042 1056 1066 1177 1193 1206 1214 1250 1269 1304 1316 1339 1348 1355 1357 1359 1369 1380 1415 1427 1428 1442 1448 1450 1460 1493 2884 2907 2914 2942 2947 2957 2977 3011 3019 3100 3111 3121 3123 3129 3132 3139 3148", "structure_Å": "Ru1 0.00 0.00 4.69; C2 -2.86 -2.27 5.62; H3 -2.67 -2.05 4.56; H4 -3.46 -1.45 6.03; H5 -3.47 -3.19 5.68; C6 -1.55 -2.44 6.38; H7 -0.98 -3.28 5.96; H8 -1.77 -2.72 7.43; C9 -0.67 -1.23 6.39; C10 -1.08 0.14 6.57; H11 -2.10 0.49 6.66; C12 0.09 0.97 6.64; H13 0.11 2.05 6.78; C14 1.24 0.12 6.49; H15 2.28 0.44 6.50; C16 0.77 -1.22 6.33; H17 1.39 -2.11 6.21; C18 0.54 -3.38 2.98; H19 0.39 -3.45 4.07; H20 1.60 -3.11 2.80; H21 0.38 -4.39 2.55; C22 -0.40 -2.38 2.34; H23 -1.45 -2.70 2.48; H24 0.36 -2.42 1.00; C25 -0.24 -0.97 2.71; C26 1.02 -0.24 2.73; H27 2.02 -0.69 2.71; C28 0.75 1.15 3.00; H29 1.49 1.94 3.07; C30 -0.68 1.31 3.07; H31 -1.21 2.24 3.23; C32 -1.27 0.01 2.92; H33 -2.34 -0.20 2.93; Al(s) -1.15 -2.43 0.08"}}, "notes": ["Ru(EtCp)2* is taken as it lands from the gas, with no full bond from its Ru to the slab. A form with one may be much lower, and may be the one in which it lands on another face.", "Whatever has over nine atoms other than H is in a wider cell than the rest. Each energy is taken against its own cell's clean slab.", "In RPBE the reactant lies above the free molecule at this structure, so that method's rates here mean little."], "run_times": ["a search for a fragment's poses with the learned potential PET-MAD (159 atoms): 1,028 s on 16 vCPUs (AMD EPYC).", "a search for a step's saddles with the learned potential PET-MAD (159 atoms): 1,246 s on 16 vCPUs (AMD EPYC).", "rev-vdW-DF2 search for a saddle and its ends in our DFT code, with the learned potential PET-MAD choosing the steps, 2 runs (159 atoms): 1,564 to 2,019 s each on 16 vCPUs (AMD EPYC).", "rev-vdW-DF2 relaxation of a slab in our DFT code (126 atoms): 84 s on 16 vCPUs (AMD EPYC).", "rev-vdW-DF2 single point on a slab in our DFT code, with a search for lower electronic states, 3 runs (126 to 159 atoms): 59 to 640 s each on 16 vCPUs (AMD EPYC).", "r²SCAN+rVV10 single point on a slab in our DFT code, with a search for lower electronic states, 2 runs (126 to 159 atoms): 247 to 273 s each on 16 vCPUs (AMD EPYC).", "optB88-vdW single point on a slab in our DFT code, with a search for lower electronic states, 2 runs (126 to 159 atoms): 100 to 134 s each on 16 vCPUs (AMD EPYC).", "RPBE single point on a slab in our DFT code, with a search for lower electronic states, 2 runs (126 to 159 atoms): 68 to 106 s each on 16 vCPUs (AMD EPYC).", "searches for saddles and their ends with a learned potential, and not DFT (159 atoms): 26 s on one shared H100.", "rev-vdW-DF2 force constants of an adsorbate by finite differences in our DFT code, 6 runs (159 atoms): 892 to 1,190 s each on 16 vCPUs (AMD EPYC)."]}